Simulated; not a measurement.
{"step": "Al(CH3)3Cl* + TiCpCl2* → Ti(CH3)CpCl2* + Al(CH3)2Cl*", "abbreviations": {"Cp": "cyclopentadienyl, C5H5"}, "face": "γ-TiAl(110)", "about": "Part of a network of reactions for the thermal atomic layer deposition of TiAl on itself. The slab was cut from the crystal at rev-vdW-DF2's lattice (a = 2.808, c = 4.064 Å), and is 8.4 Å thick, with its lowest 57% of atoms held and Al outermost. Its indices are those of the usual four-atom cell, whose a is √2 times that one. In rev-vdW-DF2 it had the lowest surface energy, by only 1 to 3%, of 8 endings of 5 low-index faces that aren't polar, each in its smallest cell, at chemical potentials midway between those of the film's equilibria with its two neighbouring solids. In rev-vdW-DF2's tests of this slab with Cl, CO and an adatom, a finer k-mesh than the energies' moved an energy of adsorption by up to 0.02 eV (1.3%), a wider cell (where the site was the same) by 0.02 eV (1.4%), and more held layers by 0.09 eV (6.0%), where the percentages are of those energies' mean size. The film is taken to be this form of the crystal, though it may grow in another, or be amorphous. The clean slab has no moment in rev-vdW-DF2, but r²SCAN+rVV10 has a magnetic state that is 5 meV an atom lower, which isn't used.", "method": "Plane-wave PAW DFT in our DFT code. rev-vdW-DF2 made the structures and vibrations, from starts that learned potentials proposed, and r²SCAN+rVV10, optB88-vdW and RPBE are single points on those structures. optB88-vdW is close kin to rev-vdW-DF2, so their agreement shows little, and RPBE has no dispersion, so it binds large fragments too weakly. A star marks what is adsorbed. Each fragment is alone in its cell on a clean face, where a film that grows is crowded and rough. Energies are electronic, with no zero-point energy unless they say so. The slab is Al64Ti48, with its lowest 64 atoms held, in a cell of 1.83 nm² by 27.5 Å, with a dipole correction. Its k-mesh is 2×2 shifted for structures and 2×2 shifted for energies, which are extrapolated from a Gaussian smearing of 0.2 eV. Each energy had a search for lower electronic states. rev-vdW-DF2's also tested for a magnet, and the other methods have spin only where it found one. Wavenumbers are with the slab held still, so by the reduced mass the stretch of a bond to one of its atoms is too low, by up to about half where that atom is much the lighter. Reactants and products are each at their lowest found, and apart, from runs that aren't among those timed here. For a metal complex that any cycle doses, a whole silane, H2, O2, O3 and N2O, that is only among the forms in which it lands from the gas. Atoms count as bonded within 1.22 times the sum of their covalent radii plus 0.1 Å, and hollows of different stacking aren't told apart.", "search": "The learned potential PET-MAD began 18 scans and 40 guesses with the bonds half made, and refined the lowest, which it also tried at 24 other places. Another learned potential climbed from 32 copies of the lowest tops. DFT tried 2 of the lowest paths, and a lower one may exist. Moves between sites and conformers are taken to be faster than the step. One calculator jumped between all these structures, which is the likely cause of any warning on its trajectory's energy.", "known_errors": ["Against 15 barriers of small molecules on Ru, Rh, Ir and NiAl, derived from measurements (three are those of functionals that match molecular beams, one of them RPBE), the mean absolute error was 0.41 eV (46% of the mean size) in rev-vdW-DF2, 0.50 (55%) in r²SCAN+rVV10, 0.35 (39%) in optB88-vdW and 0.16 (18%) in RPBE. On average rev-vdW-DF2 put the 7 from the gas 0.56 eV (77%) too low, the 5 splittings on the surface 0.29 eV (31%) too low and the 3 recombinations 0.28 eV (22%) too high. In rev-vdW-DF2, 29 differences between them of over 0.2 eV (0.87 on average) were 58% off, and 86% had the right sign. So rev-vdW-DF2 missed our pass mark (0.2 eV and 25%, with differences under 50% off and 85% right in sign). RPBE met it. Trends between faces are barely tested. No measured case had a halogen, a precursor or a large ligand, or was on Mo or a silicide.", "In all 26 whole reactions that were checked against tabulated enthalpies (of metal halides, carbonyls and RuO₄), all four methods put the way from the gaseous precursor to the film too far uphill, by a mean 1.6 to 1.9 eV a molecule (47% to 57% of the mean size). Their spread doesn't show this error, and how it's shared among the steps is unknown.", "A random 162 steps were searched again on PET-MAD alone, about three times as hard and from another seed. In rev-vdW-DF2 its top was over 0.1 eV lower (about 14% of a typical barrier) in 24, and that much higher in 11. Only 10 of the lower ones were converged saddles that lead to the products, and those were at most 0.5 eV lower.", "As a test of the program alone, VASP made r²SCAN+rVV10 single points on the same structures for 1099 steps of smaller fragments without spin. Its barriers differed from our DFT code's by a mean 0.004 eV (0.6% of their mean size), and by at most 0.03."], "outcome": "On the lowest proposed path DFT couldn't converge this step's saddle, so the barrier is only an estimate, which may be too high or too low. The top is no stationary point: DFT relaxed it with its reacting coordinates held where PET-MAD's path was highest, and with springs on any other bond within the adsorbate that was about to part. Its distances from the slab were held too, as a first relaxation slid away from that point or was otherwise unsound. ", "reaction_energy_eV": {"rev-vdW-DF2": 0.07, "r²SCAN+rVV10": -0.01, "optB88-vdW": 0.16, "RPBE": 0.59, "range": "0.60 eV, 289% of their mean size (0.17 eV without RPBE)", "signs": "too near zero to tell"}, "in_rev-vdW-DF2": {"apart": {"Al(CH3)3Cl*": "C to 1 Al; Cl to 1 Al", "TiCpCl2*": "Ti to 4 Al and 1 Ti; Cl to 1 Al (×2)", "Al(CH3)2Cl*": "Al to 4 Al and 1 Ti; C to 1 Al; Cl to 1 Al", "Ti(CH3)CpCl2*": "Ti to 4 Al and 1 Ti; C to 1 Al (×2); Cl to 1 Al (×2)"}, "at_the_top": {"bonds_to_the_slab_Å": {"Cl14–Al(s)": [2.81], "Cl26–Al(s)": [2.48], "Cl27–Al(s)": [2.44]}, "own_bonds_Å": {"Al1–C6": 1.95, "Al1–C10": 1.94, "Al1–Cl14": 2.18, "C2–Ti15": 2.12, "Ti15–C16": 2.36, "Ti15–C18": 2.35, "C16–C18": 1.42, "Ti15–C20": 2.32, "C18–C20": 1.42, "Ti15–C22": 2.31, "C20–C22": 1.42, "Ti15–C24": 2.33, "C16–C24": 1.42, "C22–C24": 1.42, "Ti15–Cl26": 2.36, "Ti15–Cl27": 2.39}, "bader_charge_e": -0.79, "bader_charges_e": {"Al1": 2.25, "C2": -0.38, "C6": -0.76, "C10": -0.74, "Cl14": -0.86, "Ti15": 1.69, "C16": -0.13, "C18": -0.15, "C20": -0.14, "C22": -0.15, "C24": -0.12, "Cl26": -0.77, "Cl27": -0.78}, "work_function_eV": {"clean": 4.27, "with_it": 3.67}, "moment_of_the_cell_μB": 0.63, "largest_move_of_a_slab_atom_Å": 0.1}}, "notes": ["Whatever has over nine atoms other than H is in a wider cell than the rest. Each energy is taken against its own cell's clean slab."], "doubts": ["Some of these results are doubtful; see the notes after them."], "notes_on_the_results": {"doubts": ["TiCpCl2* has a moment, but r²SCAN+rVV10 would make the whole slab a magnet. So that method ran without spin, and its energy includes rev-vdW-DF2's change with spin, of -0.02 eV.", "TiCpCl2* has a moment in RPBE that differs from rev-vdW-DF2's by over 2 μB, so that energy may include the slab's own magnetism.", "The top has a moment, but r²SCAN+rVV10 would make the whole slab a magnet. So that method ran without spin, and its energy includes rev-vdW-DF2's change with spin, of -0.07 eV.", "The top has a moment in RPBE that differs from rev-vdW-DF2's by over 2 μB, so that energy may include the slab's own magnetism.", "The minimum just before the top, with the reactants side by side, lies 0.12 eV below them apart, so the barrier from there is that much higher."]}, "run_times": ["a search for a fragment's poses with the learned potential PET-MAD (126 atoms): 999 s on 16 vCPUs (AMD EPYC).", "a search for a step's saddles with the learned potential PET-MAD (139 atoms): 4,142 s on 16 vCPUs (AMD EPYC).", "rev-vdW-DF2 search for a saddle and its ends in our DFT code, with the learned potential PET-MAD choosing the steps, 2 runs (139 atoms): 8,446 to 11,630 s each on 16 vCPUs (AMD EPYC).", "rev-vdW-DF2 relaxation of a slab in our DFT code (112 atoms): 58 s on 16 vCPUs (AMD EPYC).", "rev-vdW-DF2 single point on a slab in our DFT code, with a search for lower electronic states, 4 runs (112 to 139 atoms): 32 to 2,444 s each on 16 vCPUs (AMD EPYC, Intel Xeon).", "r²SCAN+rVV10 single point on a slab in our DFT code, with a search for lower electronic states, 2 runs (112 to 139 atoms): 96 to 151 s each on 16 vCPUs (AMD EPYC).", "optB88-vdW single point on a slab in our DFT code, with a search for lower electronic states, 2 runs (112 to 139 atoms): 53 to 1,105 s each on 16 vCPUs (AMD EPYC, Intel Xeon).", "RPBE single point on a slab in our DFT code, with a search for lower electronic states, 2 runs (112 to 139 atoms): 35 to 1,530 s each on 16 vCPUs (AMD EPYC, Intel Xeon).", "searches for saddles and their ends with a learned potential, and not DFT (139 atoms): 46 s on one shared H100.", "rev-vdW-DF2 relaxation of a held top in our DFT code, with the learned potential PET-MAD choosing the steps (139 atoms): 723 s on 16 vCPUs (Intel Xeon).", "rev-vdW-DF2 force constants of an adsorbate by finite differences in our DFT code, 5 runs (139 atoms): 1,184 to 2,695 s each on 16 vCPUs (AMD EPYC, Intel Xeon)."]}